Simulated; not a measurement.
{"material": "amorphous Ti₆₂Bi₃₈ oxide", "nominal_atomic_percent": {"Bi": 13.52, "O": 64.41, "Ti": 22.06}, "how_its_cells_were_made": "The learned potential PET-MAD-S 1.6 cooled 6 melts of about 103 atoms (starting temperature 3200 to 3900 K) at 71 to 87 K/ps, with its pressure corrected to DFT's, to 45% of their starting temperature, and then to 300 K in a few ps. VASP, in r²SCAN+rVV10 without spin, then relaxed each glass's atoms and volume at 0 K. Springs kept the hot anions from pairing. So fast a quench leaves more disorder than a real glass has, and the composition may really crystallise or unmix.", "cell": "Number 6 of 6. One cell's values scatter about the glass's.", "atoms_in_the_cell": {"Bi": 14, "O": 67, "Ti": 23}, "structure": {"method": "A learned potential's quench, last relaxed in r²SCAN+rVV10 by our DFT code.", "cubic_cell_side_angstrom": 11.175, "positions_angstrom": {"Bi": [[5.14, 3.17, 3.52], [10.57, 8.02, 4.63], [9.27, 4.35, 11.07], [2.6, 10.36, 5.08], [2.37, 5.42, 0.53], [9.46, 8.78, 0.25], [10.39, 3.56, 6.34], [4.88, 7.51, 3.56], [8.58, 2.43, 2.98], [6.25, 2.14, 11.12], [6.89, 10.54, 2.59], [1.76, 6.42, 6.66], [1.91, 8.57, 2.02], [9.08, 1.01, 9.17]], "O": [[0.37, 1.44, 1.9], [7.25, 4.13, 3.97], [3.4, 1.9, 2.52], [4.95, 3.13, 8.48], [10.12, 11.06, 7.71], [5.57, 8.76, 1.8], [7.04, 1.94, 7.73], [8.2, 2.32, 0.81], [0.06, 5.33, 7.82], [9.83, 4.98, 2.32], [8.62, 6.37, 4.47], [5.61, 3.54, 1.34], [1.17, 7.66, 8.62], [1.25, 2.97, 7.0], [3.58, 9.53, 8.05], [1.33, 0.61, 4.03], [5.77, 5.44, 8.03], [8.82, 7.72, 2.05], [1.52, 8.67, 4.25], [8.46, 9.3, 6.64], [1.03, 6.57, 2.1], [10.19, 6.32, 10.36], [7.19, 10.25, 8.96], [9.92, 8.77, 8.96], [6.16, 8.37, 7.51], [3.98, 5.83, 1.88], [3.23, 1.23, 6.97], [9.15, 0.3, 2.7], [3.68, 6.8, 8.54], [10.45, 10.31, 4.73], [5.54, 10.87, 6.75], [0.43, 2.92, 10.79], [7.66, 11.1, 5.12], [6.34, 6.26, 2.69], [6.28, 8.87, 4.46], [5.76, 6.88, 11.07], [0.42, 5.93, 4.75], [7.6, 3.86, 9.69], [4.98, 2.6, 5.84], [5.44, 0.4, 1.09], [6.59, 1.65, 3.22], [7.67, 9.92, 0.65], [0.03, 9.65, 2.04], [4.43, 4.83, 10.63], [7.68, 5.29, 0.93], [0.08, 3.31, 4.01], [2.55, 7.62, 11.06], [8.73, 6.78, 7.91], [2.33, 0.1, 0.53], [5.81, 6.22, 5.45], [1.54, 9.92, 9.39], [1.39, 10.57, 6.97], [10.24, 2.76, 8.47], [2.28, 4.29, 9.21], [4.79, 9.18, 10.19], [9.59, 1.68, 5.61], [3.4, 4.77, 6.84], [3.59, 10.22, 2.98], [3.72, 7.66, 5.98], [1.71, 1.37, 9.34], [10.53, 0.24, 10.63], [1.6, 4.01, 2.18], [2.64, 3.2, 4.58], [4.57, 0.52, 8.98], [7.8, 8.0, 10.21], [7.98, 4.34, 6.73], [11.13, 8.13, 6.64]], "Ti": [[5.29, 1.51, 7.29], [0.79, 1.14, 0.01], [5.62, 5.47, 0.96], [8.09, 8.4, 8.4], [8.25, 6.14, 2.55], [0.31, 5.06, 3.11], [6.8, 9.73, 5.94], [9.35, 11.12, 5.93], [0.98, 3.05, 8.96], [10.45, 6.76, 8.65], [3.69, 0.32, 1.7], [0.3, 9.49, 8.04], [3.02, 3.05, 6.28], [4.09, 4.77, 8.85], [6.82, 3.84, 8.11], [7.4, 5.33, 5.29], [2.7, 0.04, 8.34], [6.19, 8.61, 0.08], [4.98, 6.98, 7.02], [5.41, 10.07, 8.65], [1.52, 2.43, 3.24], [2.81, 8.29, 9.41], [10.9, 11.13, 3.0]]}}, "density": {"method": "The volume that VASP's r²SCAN+rVV10 gave after the learned potential's quench.", "known_error": "It was 4% from the measured density (root mean square) in 45 oxide glasses and dense films.", "g_per_cm3": 6.07}, "thermal_conductivity": {"method": "Calculated by the harmonic theory of Allen and Feldman, in r²SCAN+rVV10 without spin, by our plane-wave PAW DFT code. That relaxed the cell's atoms again at its volume, to 0.003 eV/Å, and found its force constants by perturbation theory, at 500 eV and Γ. They were interpolated to 4×4×4 wavevectors, with the long-ranged forces of the Born charges. A mode's diffusivity sums its couplings to the others by the heat flux, and we gave that sum's delta function a Gaussian's standard deviation of 1 meV, which is four spacings of the lower half of the modes. The modes have Bose–Einstein statistics, and the structure is frozen at every temperature. Anharmonicity, the long free paths of sound waves, any electrons' heat and a film's interfaces are left out.", "known_error": "It usually reads low, and it failed its check on films. For about 55 bulk oxide glasses at room temperature, it gave a median 0.8 of the measured value, and 0.65 to 1.1 for eight in ten. About a quarter of those were measured as diffusivities, which we multiplied by our own heat capacities. For 19 oxide and nitride films the median was 0.8 too, but that range was 0.5 to 1.6, and it predicted the changes between one laboratory's films no better than assuming none. In–Zn and In–Ga–Zn oxides read 0.45 to 0.75, and no oxide of Hf or Zr could be checked. Other temperatures are nearly unchecked, and the cold values can be much lower still, as Si₃N₄'s was at 100 K.", "at_300_k_w_per_m_k": 0.82, "along_x_y_and_z_at_300_k_w_per_m_k": [0.824, 0.855, 0.782], "by_temperature_w_per_m_k": {"100 K": 0.369, "150 K": 0.538, "200 K": 0.664, "250 K": 0.755, "300 K": 0.82, "400 K": 0.902, "500 K": 0.949, "600 K": 0.977}}, "dielectric_response": {"method": "Perturbation theory in r²SCAN+rVV10 by our DFT code, on a shifted 2×2×2 mesh, with the ions' part from the harmonic modes at Γ. One soft mode can dominate that part in a cell.", "known_error": "These weren't themselves checked against measurements. In 356 oxide cells both constants were a median 2% above those of a method in VASP, whose static constant erred by about 25% against measured oxides. That one was 1.6 to 1.8 times too high for five of nine films with much La or Zr, and only 0.4 to 0.6 of the four highest measured constants, those of Nb₂O₅, SrTa₂O₆, LaLuO₃ and a bismuth borate.", "electronic_dielectric_constant": 5.45, "static_dielectric_constant": 31.3, "mean_born_charges_e": {"Bi": 4.58, "O": -2.69, "Ti": 5.06}}, "run_times": ["r²SCAN+rVV10 relaxation, perturbation theory with a field and Allen–Feldman sums in our DFT code (104 atoms): 718 s on 16 vCPUs (AMD EPYC)."]}